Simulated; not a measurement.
{"formula": "PdIrF6", "space_group": "R-3", "property": "refractive index and optical absorption", "method": {"name": "r²SCAN by independent particles, moved to HSE06's gap, without excitons, local fields, phonons or spin–orbit coupling", "program": "dft", "known_error": "We have no test on magnets, and in our tests on 54 other crystals with direct gaps over 1.2 eV, it missed the refractive index measured below the gap by 3% on average."}, "notes": ["Spin–orbit coupling, which is left out, may change the gap and this spectrum.", "The onsets share the error of HSE06's gap. In our one test on a magnet of a 4d or 5d metal HSE06's gap was about 2 eV wider than the measured one, and in 44 magnetic insulators of 3d metals it missed by 0.7 eV on average.", "The remaining notes are on the crystal's structure and ground state.", "The ground state's two gaps alone don't show whether spin–orbit coupling has inverted the bands.", "The magnetic orders were compared without spin–orbit coupling, which is strong on Ir, and can change which is lowest.", "r²SCAN can choose the wrong magnetic order, or give one to a crystal that really has none."], "caution": "Some of these results are doubtful; see the notes after them.", "values": {"refractive_index_at_long_wavelengths": 2.03, "electronic_permittivity": 4.13, "refractive_index_at_589_nm": 2.43, "refractive_index_at_589_nm_by_polarisation": {"across c": 2.37, "along c": 2.55}, "birefringence_at_long_wavelengths": 0.146, "birefringence_at_589_nm": 0.469, "abbe_number": null, "onset_of_direct_absorption_at_1_per_μm_eV": 2.04, "onset_above_band_gap_eV": 0.08, "onset_of_direct_absorption_at_10_per_μm_eV": 2.93, "direct_absorption_at_589_nm_per_μm": 5.5, "efficiency_of_an_ideal_solar_cell_0.5_μm_thick_by_direct_absorption_percent": 18.4}, "structure": {"cell": {"a": 5.049, "c": 14.316}, "sites": [["Pd", "3a", 0, 0, 0], ["Ir", "3b", 0, 0, 0.5], ["F", "18f", -0.0168, 0.3441, 0.9128]], "relaxed_in": "r²SCAN", "starting_structure": "a calculated one from the Open Quantum Materials Database"}, "ground_state": {"method": "r²SCAN", "program": "dft", "energy_above_hull_meV_per_atom": 0, "magnetic_order": "antiferromagnetic"}, "notes_on_the_results": {"notes": ["Every transition is moved up by 1.58 eV, which makes the least direct gap 2.04 eV, as in HSE06. The band gap in HSE06 is 1.96 eV, and without phonons nothing is absorbed between the two.", "The transition across r²SCAN's least direct gap is weak: its Kane energy 2|p|²/m is 0.01 eV, as a mean over polarisations (0.01 across c and 0.03 along c). No transition at that point up to 3.0 eV higher has a mean Kane energy of 1 eV.", "The polarisations' onsets lie close together: their spread, from where one reaches 1 per μm to where all do, is 0.05 eV.", "Up to 9 eV, the mean ε₂, smoothed, has 6 peaks, of which the lowest in energy and the most prominent are 1.3 at 2.2 eV, 8.9 at 3.3 eV, 1.4 at 4.1 eV and 3.2 at 6.7 eV.", "Light of 589 nm lies above the direct gap, so the index there is the real part of a complex one, which we haven't tested and which can change fast with the wavelength. The mean index doesn't rise from 656 nm to 486, where it is 2.27 and 2.18, so it has no Abbe number.", "Sunlight (AM1.5G) offers 15.5 mA/cm² above the band gap of 1.96 eV, of which a film 500 nm thick on a mirror, with no reflection at its front, absorbs 12.1 by direct transitions. With only the radiative loss of a perfect absorber with that gap, a film's efficiency would be 18.4%. That is as uncertain as the absorption near the edge.", "The shift exceeds the gap that it corrects, so the strength of the absorption near the edge is uncertain. Where that absorption is strong, the index is uncertain too, even at long wavelengths. In a magnet one shift for all transitions is crude, and those within an ion's own shell, which colour many such crystals, are missing. Its magnetic order, with its orbitals, has less symmetry than the given structure, and so adds to any difference between polarisations. Domains, or warmth, would average that part out. If p, d or f levels of Ir form a band edge, spin–orbit coupling mixes them, which can brighten a weak or forbidden transition, though not one that parity forbids.", "The order of its spins splits polarisations that the given structure makes alike, so the spread of the onsets is unsure, and the birefringence may owe something to that order.", "The remaining notes are on the crystal's structure and ground state.", "In its magnetic order, a distortion strains the crystal by up to 0.7% and shifts atoms by up to 0.02 Å, which is averaged out in the structure that is given.", "Without a U, the gap in r²SCAN of a compound with moments on an open d shell can be several times too narrow."]}, "run_times": {"this_property": ["HSE06 single point with band energies (16 atoms, 32 k-points, bands at 4 k-points, spin-polarised): 48 s on 16 vCPUs (AMD EPYC).", "r²SCAN single point with independent-particle optics, 2 runs (16 atoms, 192 k-points, spin-polarised): 77 s (1 k-point for the optics, 39 empty bands) and 14 min (67 empty bands) on 16 vCPUs (AMD EPYC).", "Together these used 4.4 vCPU-hours."]}}